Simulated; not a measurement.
{"formula": "Sc4AuC2S", "space_group": "P-6m2", "property": "magnetic moments under pressure", "method": {"name": "r²SCAN, from cells of slightly less and more volume with the shape and atoms relaxed, at 0 K", "program": "dft", "known_error": "In our tests of r²SCAN on three strongly magnetic metals, the net moment's fall with pressure was within 12% of the measured one in two of them, but three times too small in YFe₂, and in 29 crystals whose d ln m/d ln V was 1 or more, another meta-GGA found no magnetic order in half, and typically differed by a factor of two in the rest."}, "notes": ["The values leave out spin–orbit coupling."], "caution": "The crystal's structure or ground state is in some doubt; see the notes after the results.", "structure": {"cell": {"a": 3.428, "c": 12.628}, "sites": [["Sc", "2g", 0, 0, 0.3609], ["Sc", "2h", "1/3", "2/3", 0.1694], ["Au", "1a", 0, 0, 0], ["C", "2i", "2/3", "1/3", 0.2626], ["S", "1d", "1/3", "2/3", 0.5]], "relaxed_in": "r²SCAN", "starting_structure": "a calculated one from the Open Quantum Materials Database"}, "values": {"log_moment_slope_with_log_volume": 2.14, "hydrostatic_bulk_modulus_GPa": 121}, "ground_state": {"method": "r²SCAN", "program": "dft", "energy_above_hull_meV_per_atom": 19, "magnetic_order": "ferromagnetic", "kind_of_order_is_decided_in_this_method": false}, "notes_on_the_results": {"notes": ["With 2% less and more volume (steps of 0.02 in ln V), and the shape and atoms relaxed, in the same magnetic order, the pressure changes by +2.52 and −2.31 GPa, which is a bulk modulus of 121 GPa. Each 1% of volume changes a by 0.32% and c by 0.36%.", "The integral of the spin density's size, which is 0.08 μB per atom, changes by −4.17% when squeezed and by +4.39% when stretched, so d ln m/d ln V is 2.14. The net moment changes by −0.028 and +0.028 μB per formula unit.", "The remaining notes are on the crystal's structure and ground state.", "The magnetic order is undecided, since a rougher run with opposed spins, which are slight within the atomic spheres, ended near or below parallel spins and wasn't followed up. DFT often gives a metal weak moments that the real one lacks, so this one's may not be real."]}, "run_times": {"this_property": ["r²SCAN relaxation in a fixed cell, 5 runs (8 atoms, 900 k-points, spin-polarised): from 17 s (1 step) to 32 s (4 steps) on 16 vCPUs (AMD EPYC), summing to 2.0 min."]}}